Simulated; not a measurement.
{"formula": "Cs3CeNd2S6", "space_group": "C2/m", "property": "magnetic ground state among collinear orders", "method": {"name": "r²SCAN+rVV10", "program": "our DFT code", "known_error": "On compounds of Ce, Yb and the actinides in our tests, it told rightly whether a magnet has a net moment or is an antiferromagnet in 29 of 41, and gave moments to 30 of 43 that have no magnetic order. Its competing phases and elements may have used any of our builds. Put on one zero, their energies agreed within 0.13 meV per atom in nine of ten, but about one magnetic run in fifty ended in another state."}, "notes": ["The moments are spins alone, and a site's is that within a sphere whose radius is about 0.4 of its atom's shortest bond.", "Nd is calculated as trivalent, with its 4f electrons held in the core, so their moment and levels are left out. Its PAW file is pslibrary's, regenerated with an added f projector that was set by agreement with VASP.", "r²SCAN leaves the 4f electron of trivalent Ce at the Fermi level, which can make an insulator a metal. A partly filled 4f shell has several states in r²SCAN, and a calculation can end in one that is up to 0.1 eV per atom above the lowest.", "Beside the open 4f shell of trivalent Ce, Eu or Yb, the gap in r²SCAN+rVV10 usually opens at the 4f levels, and was 4 to 8 times too narrow in our tests on five oxides.", "The moment on Ce is the spin alone, without the orbital moment, which opposes the spin and is usually larger."], "caution": "Some of these results are doubtful; see the notes after them.", "values": {"magnetic_order_without_the_4f_moments_of_Nd": "ferromagnetic", "kind_of_order_is_decided_in_this_method": false, "net_moment_without_the_4f_moments_of_Nd_μB_per_formula_unit": 1.0, "magnetisation_without_the_4f_moments_of_Nd_T": 0.031, "site_moments_without_the_4f_moments_of_Nd_μB": {"Ce": 0.99}, "list_of_orders": [{"order": "parallel spins", "energy_meV_per_magnetic_atom": 0}, {"order": "spins opposed in none of the Ce–Ce pairs at 7.31 Å and all at 8.41 Å", "energy_meV_per_magnetic_atom": 1.4}, {"order": "spins opposed in 2/3 of the Ce–Ce pairs at 7.31 Å and none at 8.41 Å", "energy_meV_per_magnetic_atom": 1.7}, {"order": "spins opposed in 2/3 of the Ce–Ce pairs at 7.31 Å and all at 8.41 Å", "energy_meV_per_magnetic_atom": 1.7}]}, "structure": {"cell": {"a": 7.313, "b": 12.667, "c": 8.41, "beta": 106.85}, "sites": [["Cs", "2a", 0, 0, 0], ["Cs", "4g", 0, 0.3335, 0], ["Ce", "2d", 0, 0.5, 0.5], ["Nd", "4h", 0, 0.1666, 0.5], ["S", "4i", 0.2283, 0, 0.6884], ["S", "8j", 0.2301, 0.3327, 0.6883]], "relaxed_in": "r²SCAN+rVV10", "starting_structure": "a calculated one from the Alexandria database"}, "ground_state": {"method": "r²SCAN+rVV10", "program": "our DFT code", "energy_above_hull_meV_per_atom": 2}, "notes_on_the_results": {"notes": ["By their coarse meshes of k-points, the list's energies can be several meV off.", "The magnetic order is undecided, since the lowest states are too close to rank with confidence. One of them has opposed spins and no net moment, and the values are for another. The spins lie 7.3 Å or more apart and hardly couple, so they would be paramagnetic at all but the lowest temperatures.", "This is the lowest state found from seven collinear starts. The list's distances and energies, per Ce, are from rougher runs with fewer k-points, on the structure relaxed from parallel spins. With the full k-points, and relaxed only where that promised a gain, the best other state lies within 0.1 meV per Ce of it. The list leaves out the state without moments, which lies at +638."]}}